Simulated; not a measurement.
{"formula": "Mg6Ni5", "space_group": "Immm", "property": "optical response and colour of a metal", "method": {"name": "r²SCAN", "program": "dft", "known_error": "In our tests on 21 metals, its reflectance near 633 nm missed the measured one by 4 percentage points in the median, but by 19 to 28 in copper, TiN and AuAl₂, and in an earlier test by 38 in VN."}, "notes": ["The spectrum is that of independent particles, without local fields or spin–orbit coupling. The free electrons' damping isn't calculated, but taken as 0.1 eV. The transitions between bands are smeared by 0.1 eV, and their lifetimes, which would smooth peaks and dips, are left out.", "A reflectance is a flat surface's at normal incidence, and the colour is that of its mirror reflection in daylight. They and ε are means over polarisations. The film is free-standing and has that mean ε, and the sunlight is AM1.5G. The sphere is far smaller than the wavelength, and a value for a range is a mean over photon energy. The dip is the lowest clear local minimum from 390 to 750 nm, and its place is only rough.", "The lowest plasmon is taken as the first energy at which ε₁ rises through zero with an ε₂ under 2, or under 5 if that zero is sharp. The strongest peak of energy loss can lie far higher. Over 8 eV ε₁ often grazes zero, so the plasmon can be many eV wide, and another zero could have counted. Its energy hasn't been tested against measurement."], "values": {"unscreened_plasma_energy_of_free_electrons_eV": 4.34, "least_unscreened_plasma_energy_over_polarisations_eV": 3.44, "polarisation_of_plasmon_and_onset": "along a", "lowest_plasmon_eV": 14.09, "interband_onset_eV": null, "reflectance_percent": {"450 nm": 44, "550 nm": 49, "633 nm": 63, "650 nm": 65}, "permittivity_at_633_nm": {"ε1": -7.9, "ε2": 10}, "dip_in_reflectance": {"wavelength_nm": 480, "reflectance_percent": 42}, "interband_ε2": {"0.5 eV": 102, "0.75 eV": 51, "1 eV": 35, "1.25 eV": 26, "1.5 eV": 18, "2 eV": 9.9, "3 eV": 18, "5 eV": 3.2}, "plasmonic_quality_−ε1/ε2_at_633_nm": 0.76, "colour_CIELAB": {"L*": 77, "a*": 9, "b*": 8, "C*": 12}, "sunlight_absorbed_by_an_opaque_piece_percent": 35, "daylight_through_a_10_nm_film_percent": 40, "width_of_hyperbolic_range_eV": 0.0, "absorption_of_a_small_sphere_in_water_um2_per_um3": {"400 to 700 nm": 20, "700 to 1350 nm": 4.7}, "mean_interband_ε2_from_800_to_2500_nm": 42}, "structure": {"cell": {"a": 4.305, "b": 5.912, "c": 12.91}, "sites": [["Mg", "4g", 0, 0.2574, 0], ["Mg", "8l", 0, 0.2457, 0.3352], ["Ni", "2b", 0, 0.5, 0.5], ["Ni", "4i", 0, 0, 0.1626], ["Ni", "4j", 0.5, 0, 0.3255]], "relaxed_in": "r²SCAN", "starting_structure": "a calculated one from the Alexandria database"}, "ground_state": {"method": "r²SCAN", "program": "dft", "energy_above_hull_meV_per_atom": 89, "magnetic_order": "none"}, "notes_on_the_results": {"notes": ["The free electrons' plasma energy is 4.34 eV (4.9 along a, 3.4 along b and 4.6 along c). The plasmon is given for light polarised along a, where the crystal conducts best. That polarisation's ε₁ first rises through zero at 2.51 eV, but with an ε₂ of 10 that is too damped to count as a plasmon. The lowest zero that is sharp, or has little loss, is the plasmon at 14.09 eV.", "Up to 8 eV, the mean ε₂ of the transitions between bands has a local peak of 20 at 3.1 eV. For light polarised along a, the ε₂ of the transitions between bands is already over 1 at 0.3 eV, the lowest energy that is looked at, so no onset is given. A clear window, in which it stays under 1 just above the plasmon, is looked for only where the plasmon lies under 5 eV.", "At 633 nm, depending on the polarisation, it reflects 63% along a, 61% along b and 65% along c, a contrast of 4 points.", "Between 0.5 and 5 eV, a small sphere of it in water absorbs with its most prominent peak at 2.31 eV, where its cross-section for each volume is 26 μm² per μm³ and ε is −2.8 + 8.9i for the polarisation that absorbs most. By 5 eV that cross-section has risen further, to 162. The sphere's plasmon needs ε₁ near −3.5 and a small ε₂.", "From 2.97 eV to 3.08 eV, ε₁ is negative for one polarisation and positive for another, and that is the widest of several such stretches. But to count as hyperbolic it has to be larger in size than ε₂ in both, and no such range is 0.05 eV wide. Within that stretch it comes nearest at 3.05 eV, where ε is −1.7 + 18i along a, 2.4 + 22i along b and −1.6 + 16i along c."]}, "run_times": {"this_property": ["r²SCAN single point with independent-particle optics (11 atoms, 432 k-points, 152 bands, k·p interpolation between the k-points): 4.6 min on 4 vCPUs (Intel Xeon)."]}}